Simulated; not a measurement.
{"formula": "BAs", "space_group": "P6_3mc", "property": "band gap under pressure", "method": {"name": "r²SCAN, from cells of slightly less and more volume with the shape and atoms relaxed, at 0 K", "program": "dft", "known_error": "In our tests of r²SCAN on nine mostly stiff crystals without moments, the gap's dE/d ln V was on average 1.0 eV from the measured one and its dE/dP 7 meV per GPa, though a soft crystal's error per GPa can be many times that."}, "notes": ["The remaining notes are on the crystal's structure and ground state.", "The gap in r²SCAN is typically 20 to 30% too narrow, by our tests."], "caution": "The crystal's structure or ground state is in some doubt; see the notes after the results.", "structure": {"cell": {"a": 3.366, "c": 5.574}, "sites": [["B", "2b", "1/3", "2/3", 0], ["As", "2b", "1/3", "2/3", 0.3742]], "relaxed_in": "r²SCAN", "starting_structure": "a calculated one from the Alexandria database"}, "values": {"gap_slope_with_pressure_meV_per_GPa": -7.8, "gap_slope_with_log_volume_eV": 1.1, "least_direct_gap_slope_with_log_volume_eV": -5.17, "hydrostatic_bulk_modulus_GPa": 141}, "measured": ["Measured on BAs (cubic, F-43m): bulk modulus 142 GPa (single crystal).", "Measured on BAs (cubic, F-43m): bulk modulus 148 GPa.", "Measured on BAs (zinc blende, F-43m): bulk modulus 148 GPa."], "ground_state": {"method": "r²SCAN", "program": "dft", "energy_above_hull_meV_per_atom": 30, "band_gap_eV": 1.33, "magnetic_order": "none"}, "notes_on_the_results": {"notes": ["With 2% less and more volume (steps of 0.02 in ln V), and the shape and atoms relaxed, the pressure changes by +2.94 and −2.71 GPa, which is a bulk modulus of 141 GPa. Each 1% of volume changes a by 0.34% and c by 0.33%.", "The r²SCAN gap changes by −22 meV when squeezed and by +21 meV when stretched, so dE/d ln V is 1.10 eV and dE/dP is −7.8 meV per GPa.", "The least direct gap changes by +104 meV when squeezed and by −103 meV when stretched, so its dE/d ln V is −5.17 eV and its dE/dP is 36.6 meV per GPa.", "The remaining notes are on the crystal's structure and ground state.", "Another structure of this formula, a measured one (COD 9008833) in space group F-43m, lies 12 meV per atom below the crystal."]}, "run_times": {"this_property": ["r²SCAN relaxation in a fixed cell, 5 runs (4 atoms, 847 k-points): from 8 s (1 step) to 11 s (3 steps) on 4 vCPUs (AMD EPYC), summing to 46 s.", "r²SCAN single point with band energies, 3 runs (4 atoms, 196 k-points): from 6 s (bands at 57 k-points) to 7 s (bands at 61 k-points) on 4 vCPUs (AMD EPYC), summing to 20 s.", "Together these used 4.4 vCPU-minutes."]}}